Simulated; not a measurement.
{"series": "A molecule breaks one of a surface atom's bonds (the etchant: HF; the proton's relay: NH₃; the surface: amorphous Si₃N₄ with 4.3 F and 4.3 NH per nm²; the site: 2; the atom's end groups at first: F; the kind of bond: one to the solid; the earlier steps' gas: HF)", "what_changes": "the number of earlier steps on that atom, and where an atom has unlike bonds the one that breaks", "about": "These values are gathered from the members' own records, and the series may have further members that aren't given here. A pair of members is compared in the methods that have both. The methods disagree on it if two put it in opposite orders, each by more than any stated margin, and it's otherwise too close to tell if one is within that margin. Signs are counted likewise. A percentage is null where the mean size is within the margin. Agreement between methods doesn't show that they're right.", "quantities": [{"quantity": "the barrier from the lowest earlier minimum on the surface to the saddle, in eV", "methods_and_checks": ["Plane-wave PAW DFT on slabs in VASP 6.6.1, with no zero-point terms. A learned potential proposed the structures, r²SCAN+rVV10 converged them, and any other method is a single point on those. Where 17 saddles from the same search were set against experiments, mostly for small molecules on silicon and metals, r²SCAN+rVV10's energy from the gas was off by 0.38 eV on average (70% of their mean size), and too low in 16. Against seven measured activation energies of eliminations from silanes, halodisilanes and germanes in the gas, r²SCAN+rVV10 with zero-point terms was off by 0.18 eV on average (8%), and missed our mark on the changes between like reactions (0.28 eV off, or about 100% of their mean size). On those molecules ωB97M-V (7%) and CCSD(T) (5%) met our marks. The highest step of one atom's removal didn't predict the measured activation energies of eight whole etches of Si and SiO₂, and missed our mark. Three of those, all by halogens or their atoms, had a stage for which no path to a stable product was found, and the other five were off by 0.8 eV on average (about 80%). These checks, and any counts of repeated searches, are from calculations in our DFT code, another code. The quickest 26 of 28 steps that were searched afresh in both codes had the same sort of outcome, though in one a search found only a part of the path. Their r²SCAN+rVV10 barriers and other energies differed by a mean 0.018 eV (under 2%), and by at most 0.05 eV but for two reaction energies (0.13 and 0.28 eV), whose searches probably found different products. The other 2 weren't compared. RPBE has no dispersion term, so can put a state that dispersion binds, as it does a large adsorbed molecule, far too high. The methods' agreement is therefore also counted without it."], "members": [{"member": "0, (*N)₂(*NH)SiF, bond to *N (a back bond)", "note": "Its own record lists a doubt.", "r²SCAN+rVV10": 0.36, "HSE06-D3(BJ)": 0.47, "rev-vdW-DF2": 0.46, "RPBE": 0.74}, {"member": "0, (*N)₂(*NH)SiF, bond to *NH (a back bond)", "note": "Its own record lists a doubt. The bond may stay as a dative one, so this is an addition across it.", "r²SCAN+rVV10": 0.5, "HSE06-D3(BJ)": 0.61, "rev-vdW-DF2": 0.51, "RPBE": 0.64}], "agreement": {"margin": 0.03, "all methods but RPBE": {"on_each_member's_sign": {"agree": 2, "disagree": 0}, "on_each_pair's_order": {"agree": 1, "disagree": 0}}, "all methods": {"on_each_member's_sign": {"agree": 2, "disagree": 0}, "on_each_pair's_order": {"agree": 0, "disagree": 1}}, "HSE06-D3(BJ) against r²SCAN+rVV10": {"on_each_member's_sign": {"agree": 2, "disagree": 0}, "on_each_pair's_order": {"agree": 1, "disagree": 0}, "mean_difference": 0.11, "mean_absolute_difference_as_percent_of_the_mean_size": 25.6, "mean_absolute_difference_in_changes_between_members_as_percent_of_their_mean_size": 0.0}, "rev-vdW-DF2 against r²SCAN+rVV10": {"on_each_member's_sign": {"agree": 2, "disagree": 0}, "on_each_pair's_order": {"agree": 1, "disagree": 0}, "mean_difference": 0.055, "mean_absolute_difference_as_percent_of_the_mean_size": 12.8, "mean_absolute_difference_in_changes_between_members_as_percent_of_their_mean_size": 64.3}, "RPBE against r²SCAN+rVV10": {"on_each_member's_sign": {"agree": 2, "disagree": 0}, "on_each_pair's_order": {"agree": 0, "disagree": 1}, "mean_difference": 0.26, "mean_absolute_difference_as_percent_of_the_mean_size": 60.5, "mean_absolute_difference_in_changes_between_members_as_percent_of_their_mean_size": 171.4}}}, {"quantity": "the saddle's energy from the gas, in eV", "methods_and_checks": ["Plane-wave PAW DFT on slabs in VASP 6.6.1, with no zero-point terms. A learned potential proposed the structures, r²SCAN+rVV10 converged them, and any other method is a single point on those. Where 17 saddles from the same search were set against experiments, mostly for small molecules on silicon and metals, r²SCAN+rVV10's energy from the gas was off by 0.38 eV on average (70% of their mean size), and too low in 16. Against seven measured activation energies of eliminations from silanes, halodisilanes and germanes in the gas, r²SCAN+rVV10 with zero-point terms was off by 0.18 eV on average (8%), and missed our mark on the changes between like reactions (0.28 eV off, or about 100% of their mean size). On those molecules ωB97M-V (7%) and CCSD(T) (5%) met our marks. The highest step of one atom's removal didn't predict the measured activation energies of eight whole etches of Si and SiO₂, and missed our mark. Three of those, all by halogens or their atoms, had a stage for which no path to a stable product was found, and the other five were off by 0.8 eV on average (about 80%). These checks, and any counts of repeated searches, are from calculations in our DFT code, another code. The quickest 26 of 28 steps that were searched afresh in both codes had the same sort of outcome, though in one a search found only a part of the path. Their r²SCAN+rVV10 barriers and other energies differed by a mean 0.018 eV (under 2%), and by at most 0.05 eV but for two reaction energies (0.13 and 0.28 eV), whose searches probably found different products. The other 2 weren't compared. RPBE has no dispersion term, so can put a state that dispersion binds, as it does a large adsorbed molecule, far too high. The methods' agreement is therefore also counted without it."], "members": [{"member": "0, (*N)₂(*NH)SiF, bond to *N (a back bond)", "note": "Its own record lists a doubt.", "r²SCAN+rVV10": -1.1, "HSE06-D3(BJ)": -0.92, "rev-vdW-DF2": -1.01, "RPBE": -0.02}, {"member": "0, (*N)₂(*NH)SiF, bond to *NH (a back bond)", "note": "Its own record lists a doubt. The bond may stay as a dative one, so this is an addition across it.", "r²SCAN+rVV10": -0.97, "HSE06-D3(BJ)": -0.77, "rev-vdW-DF2": -0.88, "RPBE": -0.13}], "agreement": {"margin": 0.03, "all methods but RPBE": {"on_each_member's_sign": {"agree": 2, "disagree": 0}, "on_each_pair's_order": {"agree": 1, "disagree": 0}}, "all methods": {"on_each_member's_sign": {"agree": 1, "disagree": 0, "too_close_to_tell": 1}, "on_each_pair's_order": {"agree": 0, "disagree": 1}}, "HSE06-D3(BJ) against r²SCAN+rVV10": {"on_each_member's_sign": {"agree": 2, "disagree": 0}, "on_each_pair's_order": {"agree": 1, "disagree": 0}, "mean_difference": 0.19, "mean_absolute_difference_as_percent_of_the_mean_size": 18.4, "mean_absolute_difference_in_changes_between_members_as_percent_of_their_mean_size": 15.4}, "rev-vdW-DF2 against r²SCAN+rVV10": {"on_each_member's_sign": {"agree": 2, "disagree": 0}, "on_each_pair's_order": {"agree": 1, "disagree": 0}, "mean_difference": 0.09, "mean_absolute_difference_as_percent_of_the_mean_size": 8.7, "mean_absolute_difference_in_changes_between_members_as_percent_of_their_mean_size": 0.0}, "RPBE against r²SCAN+rVV10": {"on_each_member's_sign": {"agree": 1, "disagree": 0, "too_close_to_tell": 1}, "on_each_pair's_order": {"agree": 0, "disagree": 1}, "mean_difference": 0.96, "mean_absolute_difference_as_percent_of_the_mean_size": 92.8, "mean_absolute_difference_in_changes_between_members_as_percent_of_their_mean_size": 184.6}}}, {"quantity": "the adsorption energy, in eV", "methods_and_checks": ["Plane-wave PAW DFT on slabs in VASP 6.6.1, with no zero-point terms. A learned potential proposed the structures, r²SCAN+rVV10 converged them, and any other method is a single point on those. Where 17 saddles from the same search were set against experiments, mostly for small molecules on silicon and metals, r²SCAN+rVV10's energy from the gas was off by 0.38 eV on average (70% of their mean size), and too low in 16. Against seven measured activation energies of eliminations from silanes, halodisilanes and germanes in the gas, r²SCAN+rVV10 with zero-point terms was off by 0.18 eV on average (8%), and missed our mark on the changes between like reactions (0.28 eV off, or about 100% of their mean size). On those molecules ωB97M-V (7%) and CCSD(T) (5%) met our marks. The highest step of one atom's removal didn't predict the measured activation energies of eight whole etches of Si and SiO₂, and missed our mark. Three of those, all by halogens or their atoms, had a stage for which no path to a stable product was found, and the other five were off by 0.8 eV on average (about 80%). These checks, and any counts of repeated searches, are from calculations in our DFT code, another code. The quickest 26 of 28 steps that were searched afresh in both codes had the same sort of outcome, though in one a search found only a part of the path. Their r²SCAN+rVV10 barriers and other energies differed by a mean 0.018 eV (under 2%), and by at most 0.05 eV but for two reaction energies (0.13 and 0.28 eV), whose searches probably found different products. The other 2 weren't compared. RPBE has no dispersion term, so can put a state that dispersion binds, as it does a large adsorbed molecule, far too high. The methods' agreement is therefore also counted without it."], "members": [{"member": "0, (*N)₂(*NH)SiF, bond to *N (a back bond)", "note": "Its own record lists a doubt.", "r²SCAN+rVV10": -1.46, "HSE06-D3(BJ)": -1.38, "rev-vdW-DF2": -1.39, "RPBE": -0.77}, {"member": "0, (*N)₂(*NH)SiF, bond to *NH (a back bond)", "note": "Its own record lists a doubt. The bond may stay as a dative one, so this is an addition across it.", "r²SCAN+rVV10": -1.46, "HSE06-D3(BJ)": -1.38, "rev-vdW-DF2": -1.39, "RPBE": -0.76}], "agreement": {"margin": 0.03, "all methods but RPBE": {"on_each_member's_sign": {"agree": 2, "disagree": 0}, "on_each_pair's_order": {"agree": 0, "disagree": 0, "too_close_to_tell": 1}}, "all methods": {"on_each_member's_sign": {"agree": 2, "disagree": 0}, "on_each_pair's_order": {"agree": 0, "disagree": 0, "too_close_to_tell": 1}}, "HSE06-D3(BJ) against r²SCAN+rVV10": {"on_each_member's_sign": {"agree": 2, "disagree": 0}, "on_each_pair's_order": {"agree": 0, "disagree": 0, "too_close_to_tell": 1}, "mean_difference": 0.08, "mean_absolute_difference_as_percent_of_the_mean_size": 5.5, "mean_absolute_difference_in_changes_between_members_as_percent_of_their_mean_size": null}, "rev-vdW-DF2 against r²SCAN+rVV10": {"on_each_member's_sign": {"agree": 2, "disagree": 0}, "on_each_pair's_order": {"agree": 0, "disagree": 0, "too_close_to_tell": 1}, "mean_difference": 0.07, "mean_absolute_difference_as_percent_of_the_mean_size": 4.8, "mean_absolute_difference_in_changes_between_members_as_percent_of_their_mean_size": null}, "RPBE against r²SCAN+rVV10": {"on_each_member's_sign": {"agree": 2, "disagree": 0}, "on_each_pair's_order": {"agree": 0, "disagree": 0, "too_close_to_tell": 1}, "mean_difference": 0.695, "mean_absolute_difference_as_percent_of_the_mean_size": 47.6, "mean_absolute_difference_in_changes_between_members_as_percent_of_their_mean_size": null}}}]}